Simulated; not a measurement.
{"conductor": "Ag (fcc)", "space_group": "Fm-3m (225)", "shape": "a free-standing wire along [110]", "atoms_in_the_bare_cut's_repeat": "Ag14", "nominal_diameter_nm_at_r²SCAN's_lattice": 1.03, "series": ["The wires of Ag (fcc) along [110]"], "about": "The ballistic conductance counts the channels that are open along the current, with the atoms at rest. It's the most that this perfect periodic structure could pass, with ideal contacts, and isn't a resistivity: a real line conducts far less once it's longer than a mean free path, and roughness can scatter its surface's states most.", "method": "Plane-wave PAW DFT in VASP, in r²SCAN, PBEsol, RPBE and PBEsol+SOC, at 450 eV, with the datasets Ag, about 11 Å of vacuum and no dipole correction. The structure is r²SCAN's, and in PBEsol and RPBE it's scaled evenly to that method's own bulk volume, without being relaxed again. PBEsol+SOC adds spin–orbit coupling to PBEsol's converged potential, without further self-consistency. The self-consistent run, which gives the work function, has a Gaussian smearing of 0.06 eV, and k-points that span 60 Å or more. In its fixed potential we took the bands and their slopes at 67 k-points in r²SCAN, on a mesh that is 4 times as fine near the Fermi level. Our own script then continued each level linearly across its cell of that mesh, found the chemical potential at 300 K, and averaged the number of open channels over the electrons' energies. The bulk's values are calculated likewise, along the same direction. The nominal diameter and cross-section are those of a cylinder that holds the conductor's atoms at the bulk's mean volume for an atom. The excess energy is at 0 K, over as much of the bulk crystal as its atoms make. 1 fΩ m² is 10⁻¹⁵ Ω m², and one quantum is 77.5 µS.", "structure_found_by": "Of the round cuts of about this diameter through the crystal, we took the one that breaks the fewest bonds for its girth, by a count of bonds and not by DFT. It keeps r²SCAN's bulk lattice along its axis, in the shortest repeat. PBEsol relaxed all its atoms, both as cut and from a shaken start with no symmetry. The shaken one ended no lower, to within 6 meV, so r²SCAN then relaxed the other. Longer repeats and other packings weren't searched, so it needn't be the lowest form, and a real wire might reconstruct or break up. r²SCAN's relaxation has 0.1 eV of smearing, and k-points that span 40 Å or more. With those it also tried a start with parallel moments and one with mixed signs. No moment of 0.1 μB stayed that lowers the cell by 3 meV, so the final runs start with no spin. r²SCAN was also searched again with its final run's settings, from parallel and mixed moments, and the lowest settled state is taken if it's over 3 meV lower, in that method alone and with no further relaxation.", "tests": "Our sums gave free electrons' exact conductance within 1% in one, two and three dimensions, but they can miscount at a node or a small gap, usually upwards, unless the mesh there is very fine. Several metals' bulk conductances are within about 1% of those that a second code, our DFT code, gave by another method, and CoSi's and CuAl2's within 3%. A finer mesh moved most tested bulks' by at most about 1%. In six wires, of Cu, Ru, Mo, NiAl, CoSi and NbAs, a cutoff of 600 eV, 5 Å more vacuum or denser k-points in the self-consistent run moved r²SCAN's conductance by at most 1.3%, its excess energy by 0.2% and its work function by 0.09 eV (2%). Two other settings matter more. ", "lab_check": "The conductance hasn't been checked against measurements. The work functions missed our check, on 24 clean faces of ten elements, in films of 1.5 nm or more, against Derry, Kern and Worth's recommended values (as arXiv:1902.07811 quotes them). On average r²SCAN's were 0.28 eV (5.9%) off, PBEsol's 0.20 eV (4.2%) and RPBE's 0.41 eV (8.7%), mostly too low, where our mark was 5%. Their changes between faces were 38 to 43% off, against a mark of 35%, though about 89% had the right sign.", "results": {"r²SCAN": {"ballistic_conductance_along": {"[110]": {"in_quanta_of_2e2_over_h": 9.99, "per_area_of_the_cross_section_per_fOhm_m2": 0.928, "the_bulk's_per_fOhm_m2": 0.907, "over_the_bulk's": 1.02, "quanta_with_the_chemical_potential_shifted_by_eV": {"-0.2": 9.97, "-0.1": 9.99, "+0.1": 10.0, "+0.2": 10.3}, "conductivity_over_the_bulk's_if_all_states_had_one_lifetime": 0.998}}, "density_of_states_at_the_chemical_potential_per_eV_and_atom_of_the_conductor": 0.246, "the_bulk's_density_of_states": 0.258, "work_function_eV": 4.18, "excess_energy_eV_per_atom": 0.44, "excess_energy_per_nominal_surface_J_m2": 1.05}, "PBEsol": {"lengths_scaled_by": 0.9872, "ballistic_conductance_along": {"[110]": {"in_quanta_of_2e2_over_h": 9.98, "per_area_of_the_cross_section_per_fOhm_m2": 0.951, "the_bulk's_per_fOhm_m2": 0.925, "over_the_bulk's": 1.03, "quanta_with_the_chemical_potential_shifted_by_eV": {"-0.2": 9.83, "-0.1": 9.97, "+0.1": 9.84, "+0.2": 10.3}, "conductivity_over_the_bulk's_if_all_states_had_one_lifetime": 0.977}}, "density_of_states_at_the_chemical_potential_per_eV_and_atom_of_the_conductor": 0.256, "the_bulk's_density_of_states": 0.262, "work_function_eV": 4.34, "excess_energy_eV_per_atom": 0.469, "excess_energy_per_nominal_surface_J_m2": 1.15}, "RPBE": {"lengths_scaled_by": 1.0253, "ballistic_conductance_along": {"[110]": {"in_quanta_of_2e2_over_h": 9.99, "per_area_of_the_cross_section_per_fOhm_m2": 0.883, "the_bulk's_per_fOhm_m2": 0.867, "over_the_bulk's": 1.02, "quanta_with_the_chemical_potential_shifted_by_eV": {"-0.2": 9.97, "-0.1": 10.0, "+0.1": 9.96, "+0.2": 9.99}, "conductivity_over_the_bulk's_if_all_states_had_one_lifetime": 0.996}}, "density_of_states_at_the_chemical_potential_per_eV_and_atom_of_the_conductor": 0.272, "the_bulk's_density_of_states": 0.284, "work_function_eV": 4.04, "excess_energy_eV_per_atom": 0.282, "excess_energy_per_nominal_surface_J_m2": 0.64}, "PBEsol+SOC": {"lengths_scaled_by": 0.9872, "ballistic_conductance_along": {"[110]": {"in_quanta_of_2e2_over_h": 9.96, "per_area_of_the_cross_section_per_fOhm_m2": 0.95, "the_bulk's_per_fOhm_m2": 0.925, "over_the_bulk's": 1.03, "quanta_with_the_chemical_potential_shifted_by_eV": {"-0.2": 9.85, "-0.1": 9.95, "+0.1": 9.91, "+0.2": 10.2}, "conductivity_over_the_bulk's_if_all_states_had_one_lifetime": 0.973}}, "density_of_states_at_the_chemical_potential_per_eV_and_atom_of_the_conductor": 0.258, "the_bulk's_density_of_states": 0.263}}, "agreement_on_the_conductance_per_area": {"[110]": {"range_across_methods_as_percent_of_their_mean": 7, "it_is": "within 3% of the bulk's in at least one method"}}, "inside_the_wire": {"about": "In r²SCAN. The shares of the conductance along [110] weigh each state by its projections on the atoms' spheres, which favour d orbitals.", "a_bond_joins_atoms_of_the_ideal_cut_within_A": 3.48, "percent_of_the_bulk's_bonds_lost": 25, "mean_change_in_a_bond's_length_percent": -1.2, "widest_distance_across_between_nuclei_A": 8.5, "percent_of_atoms_that_lost_a_bond": 71, "percent_of_the_conductance_on_those": 69}, "structure_in_r²SCAN": {"repeat_A": [[2.9027, 0.0, 0.0]], "currents'_directions": {"[110]": [1.0, 0.0, 0.0]}, "atoms_A": [["Ag", 0.0, 5.751, 7.362], ["Ag", 1.451, 6.58, 9.701], ["Ag", 0.0, 4.099, 9.698], ["Ag", 1.451, 3.27, 7.36], ["Ag", 1.451, 4.933, 4.98], ["Ag", 1.451, 8.269, 7.34], ["Ag", 0.0, 7.371, 5.073], ["Ag", 0.0, 9.002, 9.67], ["Ag", 1.451, 4.917, 12.08], ["Ag", 1.451, 1.581, 9.721], ["Ag", 0.0, 2.491, 5.067], ["Ag", 0.0, 7.359, 11.994], ["Ag", 0.0, 0.848, 7.39], ["Ag", 0.0, 2.479, 11.988]]}, "run_times": ["r²SCAN relaxation of a bulk crystal, in VASP (1 atoms): 16 s on 16 vCPUs (Intel Xeon).", "r²SCAN bands of a bulk crystal, in VASP (1 atoms): 154 s on 16 vCPUs (AMD EPYC).", "PBEsol relaxation of a bulk crystal, in VASP, 2 runs (1 atoms): 5 to 8 s each on 16 vCPUs (Intel Xeon).", "PBEsol bands of a bulk crystal, in VASP (1 atoms): 69 s on 16 vCPUs (AMD EPYC).", "RPBE relaxation of a bulk crystal, in VASP, 2 runs (1 atoms): 6 to 12 s each on 16 vCPUs (Intel Xeon).", "RPBE bands of a bulk crystal, in VASP (1 atoms): 113 s on 16 vCPUs (Intel Xeon).", "PBEsol bands with spin–orbit coupling of a bulk crystal, in VASP (1 atoms): 325 s on 16 vCPUs (Intel Xeon).", "PBEsol relaxation of a wire, in VASP, 2 runs (14 atoms): 89 to 163 s each on 32 vCPUs (AMD EPYC).", "r²SCAN relaxation of a wire, in VASP (14 atoms): 297 s on 32 vCPUs (AMD EPYC).", "r²SCAN single point of a wire, in VASP, 4 runs (14 atoms): 214 to 420 s each on 32 vCPUs (AMD EPYC).", "r²SCAN bands of a wire, in VASP (14 atoms): 795 s on 32 vCPUs (AMD EPYC).", "r²SCAN single point of a bulk crystal, in VASP (1 atoms): 159 s on 16 vCPUs (AMD EPYC).", "PBEsol bands of a wire, in VASP (14 atoms): 380 s on 32 vCPUs (Intel Xeon).", "PBEsol single point of a bulk crystal, in VASP (1 atoms): 32 s on 16 vCPUs (AMD EPYC).", "RPBE bands of a wire, in VASP (14 atoms): 370 s on 32 vCPUs (Intel Xeon).", "RPBE single point of a bulk crystal, in VASP (1 atoms): 54 s on 16 vCPUs (Intel Xeon).", "PBEsol bands with spin–orbit coupling of a wire, in VASP (14 atoms): 1,513 s on 32 vCPUs (AMD EPYC)."]}